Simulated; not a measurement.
{"formula": "Cu3PSe4", "space_group": "I-42m", "property": "point defect", "of": {"defect": "interstitial H"}, "method": {"name": "HSE06 supercell at one k-point, with the atoms held where r²SCAN left them after a search in PBEsol, and corrected for its size", "program": "VASP 6.6.1, with our DFT code for the band gap and the permittivities, our DFT code for the step to the valence-band top, and pydefect 0.10.1 for the correction", "known_error": "Hydrogen's levels were 0.09 eV from measured ones on average in eight semiconductors. Any check of this hybrid's levels against measurement, here or in the notes, used r²SCAN's step from the supercell's highest filled level to the valence-band top. None was repeated with the hybrid's own step, which is used here. That step is calculated in our DFT code, and is taken to be the same in VASP."}, "notes": ["Only its likeliest places were calculated, so a lower one may have been missed. Only the nearest neighbours are listed, so longer bonds may be left out.", "The remaining notes are on the crystal's structure and ground state.", "r²SCAN puts Cu's and Ag's filled d levels too high, so such a compound's gap is typically 0.6 to 1.1 eV too narrow, and can close."], "caution": "Some of these results are doubtful; see the notes after them.", "values": {"host_band_gap_eV": 0.95, "stable_charges": [1, -1], "transition_levels": [{"charges": "+1/-1", "above_valence_band_eV": 0.48, "below_conduction_band_eV": 0.47}]}, "structure": {"cell": {"a": 5.497, "c": 10.826}, "sites": [["Cu", "2a", 0, 0, 0], ["Cu", "4d", 0, 0.5, 0.25], ["P", "2b", 0, 0, 0.5], ["Se", "8i", 0.239, 0.239, 0.3767]], "relaxed_in": "r²SCAN", "starting_structure": "a calculated one from the Open Quantum Materials Database"}, "ground_state": {"method": "r²SCAN", "program": "our DFT code", "energy_above_hull_meV_per_atom": 0, "magnetic_order": "none"}, "notes_on_the_results": {"notes": ["Charges from +1 to −1 were calculated, in a supercell of 48 atoms whose images lie 10.2 Å apart. There, at one mean-value k-point, away from Γ, VASP relaxed eleven defect structures with PBEsol, and then, with r²SCAN, the best at each charge that the defect held. A relaxation stops, often at its first step in the second functional, once it is predicted to gain under 4 meV more in the first or 8 meV in the second, and that gain is counted. One that runs out of steps may have up to 50 meV left. The size correction (after Kumagai and Oba) uses a static permittivity of 14.1 to 14.2 by axis, from our DFT code's perturbation theory with r²SCAN. That functional gives this crystal a direct gap of only 0.28 eV, so the permittivity is a rough one, from a coarse k-mesh that avoids the points of high symmetry.", "VASP then ran HSE06 on two of the defect's structures and on the perfect cell, with the atoms held. Those are the states that were stable in r²SCAN or might become so, and the hybrid hasn't tested any other charge. The valence-band top is the perfect cell's highest level, moved by HSE06's own step from its k-point to the true top, and the gap of 1.0 eV is HSE06's by our DFT code. The step from the perfect cell's highest filled level to the valence-band top is 0.19 eV, by two HSE06 runs in our DFT code on r²SCAN's structures: the perfect supercell at its one k-point, and the crystal's own cell on a k-mesh. Having only one k-point shifts that level, usually downwards through the exact exchange, and counting the step from it cancels that error.", "As the Fermi level rises through the gap, the defect's charge goes from +1 to −1. (+1/−1) lies 0.48 eV above the valence-band top and 0.47 eV below the conduction-band bottom. It takes more than one electron at once (negative U), and there the charge 0 lies 0.44 eV higher by a hydrogen-like estimate.", "Counting from the valence-band top, the study from r²SCAN's energies, in the same gap, has (+1/−1) at 0.47 eV.", "At a charge of +1, it has 1 Se at 1.56 Å and 1 Cu at 1.84 Å. At a charge of −1, it has 1 P at 1.43 Å.", "Another form of this crystal is 4 meV per atom lower, so this one may be unstable to a distortion that this supercell can't hold."]}, "run_times": {"this_property": ["Our DFT code, r²SCAN single point (8 atoms, 75 k-points): 7 s on 4 vCPUs (AMD EPYC).", "Our DFT code, HSE06 single point with band energies (8 atoms, 5×5×5 k-mesh, bands at 3 k-points): 78 s on 16 vCPUs (AMD EPYC).", "Our DFT code, HSE06 single point (8 atoms, 5×5×5 k-mesh): 36 s on 16 vCPUs (AMD EPYC).", "Our DFT code, r²SCAN single point with band energies (8 atoms, 147 k-points, bands at 4 k-points): 11 s on 4 vCPUs (AMD EPYC).", "Our DFT code, r²SCAN DFPT permittivity and Born charges with their ground state (8 atoms, 75 k-points): 13 min on 4 vCPUs (AMD EPYC).", "Our DFT code, r²SCAN DFPT Γ-point phonons with their ground state (8 atoms, 75 k-points): 15 min on 16 vCPUs (AMD EPYC).", "pydefect, finite-size charge corrections, 13 runs: 2 s each on 4 vCPUs, summing to 26 s.", "Our DFT code, HSE06 single point of the perfect supercell for the step to the valence-band top (48 atoms, 1 k-point): 25 s on 16 vCPUs (Intel Xeon).", "Our DFT code, HSE06 single point with band edges for the step to the valence-band top (8 atoms, 125 k-points): 32 s on 16 vCPUs (Intel Xeon).", "Its runs, timed or not, include those on the perfect crystal, and the semilocal search for the defect's structures."]}}